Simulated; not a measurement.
{"formula": "Ag2CdSiTeS3", "space_group": "Cm", "property": "infrared spectrum", "method": {"name": "r²SCAN, from the harmonic vibrations at Γ and the Born charges", "program": "dft", "known_error": "In our tests of r²SCAN on 200 measured infrared and Raman lines of 41 crystals, half of the frequencies were within 1.6% and nine in ten within 7%, soft ones worst, but no intensity was compared with a measurement."}, "notes": ["By symmetry, the optical modes are 12A′ + 9A″, seen in both Raman and infrared spectra.", "Only a few kinds of bond are examined in naming a mode's motion, so it may also stretch others.", "The lines are at their harmonic, transverse frequencies. Stability away from Γ wasn't calculated. Intensities are areas, averaged over directions and for a mole of the formula as it's written. A relative one has the largest as 100. Brackets give the direction of the field that is absorbed. Only the main shares of the kinetic energy are given.", "The values leave out spin–orbit coupling.", "The remaining notes are on the crystal's structure and ground state.", "r²SCAN puts Cu's and Ag's filled d levels too high, so such a compound's gap is typically 0.6 to 1.1 eV too narrow, and can close."], "caution": "Some of these results are doubtful; see the notes after them.", "values": {"infrared_active_lines": 21, "strongest_line_cm-1": 463, "its_intensity_km_per_mol": 666, "total_intensity_km_per_mol": 2461, "highest_polar_longitudinal_frequency_cm-1": 523, "lines": [{"frequency_cm-1": 36, "symmetry": "A″ (∥ b)", "relative_intensity": 0, "raman_active": true, "kinetic_energy": "Cd 48%, Ag 33%"}, {"frequency_cm-1": 38, "symmetry": "A′ (⊥ b)", "relative_intensity": 0, "raman_active": true, "kinetic_energy": "Ag 52%, Cd 26%, Te 16%"}, {"frequency_cm-1": 48, "symmetry": "A″ (∥ b)", "relative_intensity": 0, "raman_active": true, "kinetic_energy": "Ag 87%"}, {"frequency_cm-1": 60, "symmetry": "A′ (⊥ b)", "relative_intensity": 0, "raman_active": true, "kinetic_energy": "Ag 80%"}, {"frequency_cm-1": 67, "symmetry": "A″ (∥ b)", "relative_intensity": 0, "raman_active": true, "kinetic_energy": "Ag 90%"}, {"frequency_cm-1": 75, "symmetry": "A′ (⊥ b)", "relative_intensity": 0, "raman_active": true, "kinetic_energy": "Cd 66%, Ag 17%"}, {"frequency_cm-1": 109, "symmetry": "A′ (⊥ b)", "relative_intensity": 7, "raman_active": true, "kinetic_energy": "Te 46%, Ag 44%"}, {"frequency_cm-1": 115, "symmetry": "A″ (∥ b)", "relative_intensity": 12, "raman_active": true, "kinetic_energy": "Te 50%, Ag 33%"}, {"frequency_cm-1": 144, "symmetry": "A′ (⊥ b)", "relative_intensity": 20, "raman_active": true, "kinetic_energy": "Cd 47%, Te 37%"}, {"frequency_cm-1": 167, "symmetry": "A″ (∥ b)", "relative_intensity": 15, "raman_active": true, "kinetic_energy": "S 47%, Te 19%"}, {"frequency_cm-1": 170, "symmetry": "A′ (⊥ b)", "relative_intensity": 6, "raman_active": true, "kinetic_energy": "S 46%, Te 19%, Ag 17%", "motion": "shifts SiS₃ groups"}, {"frequency_cm-1": 208, "symmetry": "A″ (∥ b)", "relative_intensity": 0, "raman_active": true, "kinetic_energy": "S 87%", "motion": "turns SiS₃ groups"}, {"frequency_cm-1": 220, "symmetry": "A′ (⊥ b)", "relative_intensity": 11, "raman_active": true, "kinetic_energy": "S 75%", "motion": "stretches Ag–S"}, {"frequency_cm-1": 235, "symmetry": "A″ (∥ b)", "relative_intensity": 7, "raman_active": true, "kinetic_energy": "S 86%", "motion": "turns SiS₃ groups"}, {"frequency_cm-1": 259, "symmetry": "A′ (⊥ b)", "relative_intensity": 3, "raman_active": true, "kinetic_energy": "S 78%", "motion": "turns SiS₃ groups"}, {"frequency_cm-1": 260, "symmetry": "A″ (∥ b)", "relative_intensity": 4, "raman_active": true, "kinetic_energy": "S 92%", "motion": "bends SiS₃ groups"}, {"frequency_cm-1": 273, "symmetry": "A′ (⊥ b)", "relative_intensity": 6, "raman_active": true, "kinetic_energy": "S 93%", "motion": "bends SiS₃ groups"}, {"frequency_cm-1": 318, "symmetry": "A′ (⊥ b)", "relative_intensity": 12, "raman_active": true, "kinetic_energy": "S 63%, Si 31%", "motion": "bends SiS₃ groups"}, {"frequency_cm-1": 417, "symmetry": "A′ (⊥ b)", "relative_intensity": 72, "raman_active": true, "kinetic_energy": "S 50%, Si 49%", "motion": "stretches Si–S symmetrically"}, {"frequency_cm-1": 463, "symmetry": "A″ (∥ b)", "relative_intensity": 100, "raman_active": true, "kinetic_energy": "Si 62%, S 38%", "motion": "stretches Si–S antisymmetrically"}, {"frequency_cm-1": 499, "symmetry": "A′ (⊥ b)", "relative_intensity": 93, "raman_active": true, "kinetic_energy": "Si 63%, S 37%", "motion": "stretches Si–S antisymmetrically"}]}, "structure": {"cell": {"a": 8.236, "b": 7.94, "c": 7.135, "beta": 123.92}, "sites": [["Ag", "4b", 0, 0.2085, 0], ["Cd", "2a", 0.4714, 0, 0.4702], ["Si", "2a", 0.9532, 0, 0.4617], ["Te", "2a", 0.3198, 0, 0.7367], ["S", "2a", 0.8454, 0, 0.6725], ["S", "4b", 0.3625, 0.2832, 0.2453]], "relaxed_in": "r²SCAN", "starting_structure": "a calculated one from the Open Quantum Materials Database"}, "ground_state": {"method": "r²SCAN", "program": "dft", "energy_above_hull_meV_per_atom": 72, "magnetic_order": "none"}, "notes_on_the_results": {"notes": ["The second strongest line, at 499 cm⁻¹, is 93% as strong as the strongest, so a small error could make them change places.", "The Born charges, as means over directions and each element's atoms, are 1.11 for Ag, 2.35 for Cd, 2.89 for Si, −1.33 for Te and −2.05 for S. A line's dipole needn't follow from the mean Born charges, since their principal values run from 1.66 to 2.73 for Cd, from −2.12 to −0.67 for Te and from −3.22 to −1.24 for S."]}, "run_times": {"this_property": ["r²SCAN DFPT Γ-point phonons, permittivity and Born charges with their ground state (8 atoms, 128 k-points, 432-point k-mesh for the density and further k-points of its own for the field's response): 7 s on one H100 GPU."]}}